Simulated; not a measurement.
{"material": "amorphous Al₀.₉Ga₀.₁O₁.₅ on InGaP₂", "family": "amorphous insulators on silicon, germanium and other cubic channels", "design": {"channel": "InGaP2", "host": "Al", "guest": "Ga", "share": 0.1, "nitrogen": 0}, "what": "one cell of amorphous Al₀.₉Ga₀.₁O₁.₅", "formula": "Al45Ga5O75", "method": "Quenched from the melt with the learned potential PET-MAD, which also gave the vibrations, and relaxed with its cell in r²SCAN (our DFT code). The gap with vibrations is from one snapshot, so its difference from the gap at rest is noisy. A gap is at Γ. It passes over one filled level for every 20 anions, and up to as many empty ones that are spread over fewer than ten atoms. Our DFT code is version 0.2.0, and VASP is version 6.6.1, in our patched build r10. PET-MAD gives forces in two ways, as the gradient of its energy and by a quicker direct prediction, which needn't agree with it. This cell was quenched with the gradient, and the glasses in the method's own check against measurements with the direct forces. The optical permittivity is from r²SCAN in VASP.", "check_against_measurements": {"summary": "This method failed its check, against internal photoemission from one group on 12 channels and photoemission from seven groups on silicon. Between channels, a change in the insulator's conduction edge over the channel's valence edge was 0.68 eV off (root mean square), where 0.5 was allowed and predicting no change gives 0.70. A change of insulator was 0.69 eV off for electrons, against 0.64, and 0.87 for holes, against 0.92. Without silica, both were about twice as far off as predicting no change. Against internal photoemission, the conduction edges of insulators other than silica lay 0.5 eV too low on silicon, on average, and 0.5 eV too high on germanium. Barriers for holes were 0.7 eV too high on average, and Al₂O₃'s and HfO₂'s on silicon 0.9 to 2.3 eV too high. Nine of the alloy channels weren't compared, SiGe among them. The channel's gap, which the barrier for electrons subtracts, is unchecked, as are the density, the permittivity and the bonds.", "properties": {}}, "caveats": ["By our own rule, a cell is partly crystallised if its cations' strongest Bragg peak is over half a perfect crystal's. Glassy ones have 0.15 to 0.4 of it, and some lie between.", "The hybrid's gaps of these glasses can miss those of real films by about 2 eV either way. Silica's is 9.9 eV against a measured 8.9 (Afanas'ev and Stesmans, 2000)."], "quench_ps": 13.8, "partly_crystallised": false, "density_g_cm3": 3.148, "optical_permittivity_zz": 2.76, "gap_ev": {"r2scan": 3.785, "hse06": 4.892, "dielectric_dependent_pbe0": 6.762, "dielectric_dependent_pbe0_with_vibrations": 6.644}, "cations": {"Al": {"anions_around": 4.511, "median_bond_angstrom": 1.805}, "Ga": {"anions_around": 4.2, "median_bond_angstrom": 1.902}}, "largest_force_left_ev_angstrom": 0.037, "structure_from_learned_potential": {"lattice_angstrom": [[11.362, 0.0, 0.0], [0.0, 11.362, 0.0], [0.0, 0.0, 11.362]], "sites_fractional": [["O", 0.0744, 0.6407, 0.0147], ["O", 0.9014, 0.4297, 0.406], ["O", 0.1582, 0.3589, 0.633], ["O", 0.1995, 0.7798, 0.6325], ["Al", 0.0084, 0.2706, 0.8738], ["Al", 0.7155, 0.7688, 0.5528], ["Al", 0.8757, 0.6448, 0.6974], ["Al", 0.1164, 0.7011, 0.3078], ["O", 0.5626, 0.153, 0.5648], ["O", 0.0035, 0.7189, 0.7718], ["Al", 0.312, 0.8002, 0.1707], ["Al", 0.6447, 0.044, 0.6366], ["Ga", 0.22, 0.1473, 0.3525], ["O", 0.6097, 0.3326, 0.7441], ["O", 0.5785, 0.7491, 0.6314], ["O", 0.0603, 0.1371, 0.8094], ["O", 0.6794, 0.5871, 0.9964], ["Al", 0.5662, 0.3241, 0.5916], ["Al", 0.7723, 0.3608, 0.7302], ["Al", 0.5441, 0.1303, 0.0754], ["O", 0.3862, 0.6769, 0.5618], ["Al", 0.6546, 0.2891, 0.2496], ["Al", 0.0649, 0.1937, 0.1021], ["Al", 0.1958, 0.3998, 0.9163], ["O", 0.2265, 0.9252, 0.1629], ["Al", 0.8013, 0.5225, 0.9181], ["Al", 0.3045, 0.8616, 0.8898], ["Al", 0.3924, 0.127, 0.552], ["O", 0.5132, 0.4243, 0.9679], ["O", 0.0034, 0.072, 0.1912], ["O", 0.6855, 0.08, 0.0844], ["O", 0.7471, 0.361, 0.9146], ["O", 0.1314, 0.2917, 0.9973], ["Al", 0.067, 0.9352, 0.1376], ["O", 0.7041, 0.3649, 0.1273], ["Ga", 0.488, 0.0721, 0.2884], ["O", 0.677, 0.9309, 0.5367], ["O", 0.9568, 0.2981, 0.1861], ["Al", 0.9188, 0.5711, 0.4791], ["Ga", 0.4415, 0.0796, 0.8267], ["O", 0.8574, 0.6813, 0.1605], ["O", 0.5713, 0.6714, 0.4025], ["O", 0.798, 0.6304, 0.5539], ["Al", 0.2139, 0.8816, 0.5086], ["Al", 0.4629, 0.8594, 0.6534], ["Al", 0.0151, 0.3846, 0.2992], ["Al", 0.5381, 0.5135, 0.3878], ["O", 0.3866, 0.5339, 0.3686], ["Al", 0.5677, 0.7089, 0.2513], ["O", 0.0073, 0.8798, 0.9997], ["O", 0.1463, 0.008, 0.4054], ["O", 0.9001, 0.4698, 0.0299], ["O", 0.9802, 0.6741, 0.3846], ["O", 0.2152, 0.5727, 0.7561], ["O", 0.5376, 0.9785, 0.7351], ["O", 0.049, 0.9036, 0.5677], ["O", 0.0337, 0.8215, 0.2414], ["O", 0.2309, 0.7624, 0.4], ["Al", 0.2781, 0.0549, 0.0894], ["O", 0.7712, 0.0563, 0.7277], ["Al", 0.3749, 0.6816, 0.4024], ["Al", 0.3009, 0.68, 0.6935], ["Al", 0.0765, 0.8402, 0.7063], ["O", 0.6453, 0.7881, 0.1409], ["O", 0.3651, 0.9441, 0.5563], ["O", 0.8207, 0.9286, 0.2192], ["O", 0.224, 0.6727, 0.1944], ["Al", 0.0657, 0.0003, 0.8932], ["O", 0.5627, 0.4834, 0.5481], ["O", 0.8708, 0.0231, 0.4135], ["O", 0.7938, 0.7861, 0.7004], ["O", 0.64, 0.3879, 0.3658], ["O", 0.2358, 0.1723, 0.5367], ["O", 0.6178, 0.9863, 0.3013], ["Al", 0.7519, 0.7211, 0.0378], ["O", 0.3112, 0.7619, 0.0117], ["O", 0.3499, 0.0027, 0.9369], ["O", 0.4485, 0.574, 0.7601], ["Al", 0.4008, 0.4833, 0.8701], ["Al", 0.8877, 0.7771, 0.2859], ["O", 0.3162, 0.3588, 0.8209], ["O", 0.4125, 0.3077, 0.5757], ["Al", 0.5987, 0.3162, 0.8934], ["O", 0.859, 0.6736, 0.9305], ["O", 0.5271, 0.1813, 0.9296], ["O", 0.7475, 0.8712, 0.9652], ["O", 0.9936, 0.5515, 0.6136], ["Ga", 0.8649, 0.0904, 0.2627], ["Al", 0.7067, 0.9332, 0.1131], ["Al", 0.9691, 0.576, 0.1166], ["O", 0.7768, 0.7942, 0.3969], ["Al", 0.9965, 0.7421, 0.9258], ["Al", 0.848, 0.3265, 0.0613], ["Al", 0.7336, 0.9421, 0.3918], ["Al", 0.6056, 0.4856, 0.0828], ["O", 0.8937, 0.268, 0.7563], ["O", 0.9553, 0.9545, 0.7824], ["O", 0.8101, 0.5143, 0.7633], ["Al", 0.5141, 0.6064, 0.6242], ["Al", 0.1052, 0.2495, 0.5388], ["O", 0.1629, 0.8904, 0.8338], ["O", 0.7743, 0.2182, 0.3212], ["Al", 0.9265, 0.1163, 0.7189], ["O", 0.2183, 0.1695, 0.1899], ["O", 0.354, 0.1447, 0.7146], ["O", 0.0623, 0.4177, 0.8359], ["O", 0.7398, 0.324, 0.5763], ["O", 0.0532, 0.5204, 0.2335], ["Al", 0.7767, 0.339, 0.4316], ["Al", 0.2246, 0.6338, 0.0457], ["O", 0.427, 0.7756, 0.2671], ["O", 0.3812, 0.12, 0.3895], ["O", 0.5641, 0.5571, 0.209], ["Al", 0.0093, 0.02, 0.4814], ["O", 0.2869, 0.5108, 0.9813], ["O", 0.3798, 0.7987, 0.7728], ["Al", 0.3, 0.2913, 0.677], ["Al", 0.102, 0.4884, 0.702], ["Ga", 0.7976, 0.9057, 0.8091], ["O", 0.1323, 0.0608, 0.0209], ["O", 0.4316, 0.0383, 0.135], ["O", 0.531, 0.2177, 0.2053], ["O", 0.9909, 0.1468, 0.5736], ["O", 0.099, 0.2828, 0.386], ["O", 0.9258, 0.2106, 0.9936]]}, "structure_after_r2scan": {"lattice_angstrom": [[11.5, 0.159, -0.164], [0.159, 11.066, 0.003], [-0.164, 0.003, 11.457]], "sites_fractional": [["O", 0.0758, 0.6367, 0.0168], ["O", 0.9012, 0.4333, 0.407], ["O", 0.1579, 0.3628, 0.635], ["O", 0.2002, 0.7729, 0.6334], ["Al", 0.0084, 0.2722, 0.8762], ["Al", 0.6882, 0.751, 0.5165], ["Al", 0.8669, 0.6502, 0.6964], ["Al", 0.1113, 0.6905, 0.3025], ["O", 0.5588, 0.1476, 0.5625], ["O", 0.0026, 0.7154, 0.7728], ["Al", 0.3156, 0.7947, 0.1743], ["Al", 0.6446, 0.0351, 0.6347], ["Ga", 0.2162, 0.1466, 0.356], ["O", 0.6129, 0.3288, 0.7417], ["O", 0.5722, 0.741, 0.6242], ["O", 0.0643, 0.138, 0.8096], ["O", 0.679, 0.5936, 0.992], ["Al", 0.5635, 0.3168, 0.5915], ["Al", 0.7703, 0.3596, 0.7271], ["Al", 0.5371, 0.1436, 0.0782], ["O", 0.3803, 0.6629, 0.558], ["Al", 0.6624, 0.29, 0.2455], ["Al", 0.0656, 0.1958, 0.1049], ["Al", 0.1963, 0.3953, 0.9167], ["O", 0.2305, 0.9242, 0.1682], ["Al", 0.7992, 0.5256, 0.9153], ["Al", 0.3075, 0.8569, 0.8908], ["Al", 0.3901, 0.121, 0.5533], ["O", 0.5157, 0.4282, 0.964], ["O", 0.009, 0.0712, 0.1932], ["O", 0.6805, 0.0965, 0.0894], ["O", 0.7467, 0.3612, 0.9143], ["O", 0.1303, 0.2932, 0.0009], ["Al", 0.0722, 0.9334, 0.1354], ["O", 0.707, 0.3677, 0.1246], ["Ga", 0.4871, 0.0874, 0.2911], ["O", 0.6727, 0.922, 0.5299], ["O", 0.9575, 0.3027, 0.1853], ["Al", 0.9183, 0.5784, 0.4795], ["Ga", 0.4439, 0.0749, 0.8298], ["O", 0.8546, 0.6817, 0.159], ["O", 0.5959, 0.6711, 0.403], ["O", 0.7961, 0.6355, 0.55], ["Al", 0.2101, 0.8769, 0.5116], ["Al", 0.463, 0.8562, 0.6571], ["Al", 0.0113, 0.3881, 0.3013], ["Al", 0.549, 0.5144, 0.3851], ["O", 0.4005, 0.5313, 0.3617], ["Al", 0.5742, 0.7177, 0.253], ["O", 0.0121, 0.8803, 0.9972], ["O", 0.1432, 0.0057, 0.4106], ["O", 0.901, 0.4688, 0.0261], ["O", 0.979, 0.6813, 0.3866], ["O", 0.2174, 0.5717, 0.7634], ["O", 0.5415, 0.974, 0.7352], ["O", 0.049, 0.9042, 0.5745], ["O", 0.0335, 0.8154, 0.2317], ["O", 0.2219, 0.7544, 0.4009], ["Al", 0.2774, 0.0574, 0.0951], ["O", 0.7707, 0.0588, 0.7217], ["Al", 0.3608, 0.6744, 0.4009], ["Al", 0.3052, 0.6714, 0.6941], ["Al", 0.0797, 0.8339, 0.7087], ["O", 0.6427, 0.7988, 0.1393], ["O", 0.3625, 0.9388, 0.5578], ["O", 0.8239, 0.9344, 0.2127], ["O", 0.2289, 0.667, 0.1972], ["Al", 0.0686, 0.9997, 0.8941], ["O", 0.5655, 0.4774, 0.5448], ["O", 0.8734, 0.019, 0.4134], ["O", 0.783, 0.784, 0.7166], ["O", 0.6507, 0.3919, 0.3611], ["O", 0.2354, 0.1727, 0.5394], ["O", 0.6202, 0.0016, 0.3028], ["Al", 0.7508, 0.7279, 0.0368], ["O", 0.3125, 0.7571, 0.0156], ["O", 0.3543, 0.9991, 0.9384], ["O", 0.4429, 0.5654, 0.7561], ["Al", 0.3945, 0.48, 0.8699], ["Al", 0.8879, 0.782, 0.2796], ["O", 0.3144, 0.3505, 0.8242], ["O", 0.4102, 0.3099, 0.5826], ["Al", 0.6014, 0.3166, 0.8903], ["O", 0.8605, 0.6763, 0.9352], ["O", 0.5244, 0.1845, 0.9287], ["O", 0.7469, 0.8816, 0.9684], ["O", 0.9899, 0.5542, 0.6149], ["Ga", 0.873, 0.089, 0.2625], ["Al", 0.7067, 0.9444, 0.1109], ["Al", 0.9673, 0.5779, 0.1123], ["O", 0.7714, 0.7955, 0.3788], ["Al", 0.996, 0.7401, 0.9247], ["Al", 0.8466, 0.3256, 0.058], ["Al", 0.7339, 0.9484, 0.3928], ["Al", 0.6073, 0.4927, 0.0787], ["O", 0.8931, 0.2686, 0.7601], ["O", 0.9548, 0.957, 0.7855], ["O", 0.8057, 0.5159, 0.7616], ["Al", 0.5098, 0.5963, 0.6245], ["Al", 0.1041, 0.2522, 0.5413], ["O", 0.1654, 0.8861, 0.8346], ["O", 0.7834, 0.219, 0.32], ["Al", 0.928, 0.1157, 0.719], ["O", 0.2144, 0.1724, 0.1948], ["O", 0.3567, 0.1378, 0.7136], ["O", 0.0632, 0.419, 0.8353], ["O", 0.7411, 0.3173, 0.5749], ["O", 0.0522, 0.5281, 0.2373], ["Al", 0.7815, 0.3387, 0.4339], ["Al", 0.225, 0.6292, 0.0491], ["O", 0.428, 0.7737, 0.2774], ["O", 0.3774, 0.1192, 0.3917], ["O", 0.5688, 0.5655, 0.2047], ["Al", 0.009, 0.0206, 0.4848], ["O", 0.2881, 0.5046, 0.9836], ["O", 0.3819, 0.7948, 0.7733], ["Al", 0.2986, 0.2882, 0.6775], ["Al", 0.1002, 0.4941, 0.7062], ["Ga", 0.7985, 0.9092, 0.8124], ["O", 0.1349, 0.0592, 0.0232], ["O", 0.4295, 0.0511, 0.1379], ["O", 0.5288, 0.2339, 0.2083], ["O", 0.9906, 0.1514, 0.5745], ["O", 0.0958, 0.2834, 0.3887], ["O", 0.9298, 0.2083, 0.994]]}, "run_times": ["r²SCAN and HSE06 on the channel's crystal in our DFT code (8 atoms): 85 s on 16 vCPUs (Intel Xeon).", "melt and quench of the insulator on the channel with PET-MAD, 10 runs (255 atoms): 590 to 1,757 s each on 16 vCPUs (AMD EPYC, Intel Xeon).", "r²SCAN relaxation of the stack in our DFT code, 10 runs (255 atoms): 200 to 694 s each on 16 vCPUs (AMD EPYC, Intel Xeon).", "melt, quench and vibrations of the glass with PET-MAD, on its energy's gradient, 6 runs (125 atoms): 6,760 to 6,919 s each on 4 vCPUs (AMD EPYC).", "r²SCAN relaxation of the glass in our DFT code, 6 runs (125 atoms): 109 to 301 s each on 16 vCPUs (AMD EPYC).", "levels of the glass in our DFT code, once with HSE06 and twice with dielectric-dependent PBE0, 6 runs (125 atoms): 171 to 451 s each on 16 vCPUs (AMD EPYC, Intel Xeon)."]}